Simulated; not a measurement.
{"formula": "Ti5NiSb3", "space_group": "P6_3/mcm", "property": "magnetic moments under pressure", "method": {"name": "r²SCAN, from cells of slightly less and more volume with the shape and atoms relaxed, at 0 K", "program": "dft", "known_error": "In our tests of r²SCAN on three strongly magnetic metals, the net moment's fall with pressure was within 12% of the measured one in two of them, but three times too small in YFe₂, and in 29 crystals whose d ln m/d ln V was 1 or more, another meta-GGA found no magnetic order in half, and typically differed by a factor of two in the rest."}, "notes": ["The values leave out spin–orbit coupling."], "caution": "The crystal's structure or ground state is in some doubt; see the notes after the results.", "structure": {"cell": {"a": 8.149, "c": 5.427}, "sites": [["Ti", "4d", "1/3", "2/3", 0], ["Ti", "6g", 0.259, 0, 0.25], ["Ni", "2b", 0, 0, 0], ["Sb", "6g", 0.6139, 0, 0.25]], "relaxed_in": "r²SCAN", "starting_structure": "a calculated one from the Materials Cloud three-dimensional crystals database, as copied in the data set Massive Atomic Diversity"}, "values": {"log_moment_slope_with_log_volume": null, "hydrostatic_bulk_modulus_GPa": 129}, "ground_state": {"method": "r²SCAN", "program": "dft", "energy_above_hull_meV_per_atom": 4, "magnetic_order": "antiferromagnetic", "kind_of_order_is_decided_in_this_method": false}, "notes_on_the_results": {"notes": ["With 2% less and more volume (steps of 0.02 in ln V), and the shape and atoms relaxed, in the same magnetic order, the pressure changes by +2.70 and −2.47 GPa, which is a bulk modulus of 129 GPa. Each 1% of volume changes a by 0.33% and c by 0.34%.", "The moments are too weak for a slope, at 0.033 μB per atom. From the squeezed cell to the stretched one, the integral of the spin density's size is 0.030, 0.033 and 0.036 μB per atom.", "The remaining notes are on the crystal's structure and ground state.", "The magnetic order is undecided, since the lowest states are too close to rank with confidence. DFT often gives a metal weak moments that the real one lacks, so this one's may not be real."]}, "run_times": {"this_property": ["r²SCAN relaxation in a fixed cell, 6 runs (36 atoms, 144 k-points, spin-polarised): from 54 s (1 step) to 2.1 min (3 steps) on 16 vCPUs (AMD EPYC), summing to 9.8 min."]}}